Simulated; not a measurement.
{"material": "amorphous NbTaO₅ on 4H-SiC", "family": "amorphous insulators on GaN and silicon carbide", "design": {"channel": "4H-SiC", "host": "Nb", "guest": "Ta", "share": 0.5, "nitrogen": 0}, "what": "one periodic stack of amorphous NbTaO₅ and 4H-SiC(0001), with two interfaces", "formula": "Nb13Ta13C120H24O77Si120", "method": "Quenched from the melt with the learned potential PET-MAD, and partly relaxed in r²SCAN with the channel's inner planes held. The barriers use this stack's line-up, HSE06 edges for the channel, and dielectric-dependent PBE0 edges for the vibrating glass. The channel is two mirrored halves, whose backs are capped with hydrogen and face each other across a gap.", "check_against_measurements": {"summary": "Barriers for holes were compared with 18 photoemission values from three groups, mostly of simple oxides on GaN. A change of insulator within one group's values was 0.63 eV off, against 1.03 eV for predicting no change, but among the metal oxides alone it was hardly better than predicting no change. Barriers for electrons failed the same check (1.6 eV off, no better than no change), and oxynitrides, the interface's own dipole and the other properties are unchecked.", "properties": {"barrier for holes": {"bar": "missed, with an error in a change of 0.63 eV, where 0.5 was allowed and predicting no change gives 1.03", "least_change_taken_as_resolved": "0.65 eV"}}, "failed": {"barrier for electrons": "an error in a change of 1.63 eV, against a bar of 0.50 and 1.60 for predicting no change"}}, "known_limit": "Against 12 measured cases on GaN and SiC, ten of this method's conduction edges were within about 0.8 eV, as often high as low. MgO's was about 3 eV too low, and that of an oxide of Al and Ti 1.5 eV too high. So a change in the barrier for electrons between insulators was no better than predicting none.", "caveats": ["By our own rule, a cell is partly crystallised if its cations' strongest Bragg peak is over half a perfect crystal's. Glassy ones have 0.15 to 0.4 of it, and some lie between.", "The hybrid's gaps of these glasses can miss those of real films by about 2 eV either way. Silica's is 9.9 eV against a measured 8.9 (Afanas'ev and Stesmans, 2000), and MgO's barriers on GaN are 2.3 eV for holes and 0.1 for electrons, against a measured 1.2 and 2.8 (Supardan and colleagues, 2019)."], "quench_ps": 13.8, "partly_crystallised": false, "strongest_bragg_peak_of_the_cations": 0.274, "barriers_ev": {"electrons": 0.281, "holes": 1.669}, "r2scan_gap_at_one_k_point_ev": 2.541, "largest_force_left_ev_angstrom": 0.055, "structure_from_learned_potential": {"lattice_angstrom": [[9.228, 5.328, 0.0], [-9.228, 5.328, 0.0], [0.0, 0.0, 48.844]], "sites_fractional": [["Si", 0.9998, 0.5056, 0.5614], ["Si", 0.1701, 0.8375, 0.5616], ["Si", 0.0023, 0.0042, 0.5607], ["Si", 0.1723, 0.3402, 0.5604], ["Si", 0.3377, 0.6692, 0.5612], ["Si", 0.3375, 0.1726, 0.5607], ["Si", 0.5013, 0.504, 0.561], ["Si", 0.6711, 0.8358, 0.5627], ["Si", 0.5069, 0.0096, 0.5623], ["Si", 0.6711, 0.34, 0.5604], ["Si", 0.8355, 0.6695, 0.5602], ["Si", 0.8375, 0.1731, 0.5604], ["C", 0.1697, 0.6709, 0.5491], ["C", 0.3375, 0.0043, 0.5489], ["C", 0.1691, 0.1703, 0.5482], ["C", 0.337, 0.5043, 0.547], ["C", 0.5051, 0.8399, 0.5499], ["C", 0.5027, 0.3375, 0.5484], ["C", 0.6685, 0.6703, 0.5484], ["C", 0.8355, 0.0036, 0.549], ["C", 0.6706, 0.1721, 0.5478], ["C", 0.8353, 0.5042, 0.5471], ["C", 0.0033, 0.8375, 0.5483], ["C", 0.0037, 0.3391, 0.5487], ["Si", 0.167, 0.6673, 0.5099], ["Si", 0.3342, 0.0005, 0.5099], ["Si", 0.1671, 0.1672, 0.5095], ["Si", 0.334, 0.5007, 0.5092], ["Si", 0.5011, 0.8347, 0.5103], ["Si", 0.5003, 0.3341, 0.5096], ["Si", 0.6665, 0.6673, 0.5097], ["Si", 0.8333, 0.0002, 0.5098], ["Si", 0.6671, 0.1674, 0.5094], ["Si", 0.8335, 0.5005, 0.5092], ["Si", 0.0007, 0.834, 0.5096], ["Si", 0.0006, 0.3346, 0.5097], ["C", 0.1667, 0.5, 0.4967], ["C", 0.3333, 0.8333, 0.4967], ["C", 0.1667, 1.0, 0.4967], ["C", 0.3333, 0.3333, 0.4967], ["C", 0.5, 0.6667, 0.4967], ["C", 0.5, 0.1667, 0.4967], ["C", 0.6667, 0.5, 0.4967], ["C", 0.8333, 0.8333, 0.4967], ["C", 0.6667, 1.0, 0.4967], ["C", 0.8333, 0.3333, 0.4967], ["C", 0.0, 0.6667, 0.4967], ["C", 0.0, 0.1667, 0.4967], ["Si", 0.1667, 0.5, 0.458], ["Si", 0.3333, 0.8333, 0.458], ["Si", 0.1667, 1.0, 0.458], ["Si", 0.3333, 0.3333, 0.458], ["Si", 0.5, 0.6667, 0.458], ["Si", 0.5, 0.1667, 0.458], ["Si", 0.6667, 0.5, 0.458], ["Si", 0.8333, 0.8333, 0.458], ["Si", 0.6667, 1.0, 0.458], ["Si", 0.8333, 0.3333, 0.458], ["Si", 0.0, 0.6667, 0.458], ["Si", 0.0, 0.1667, 0.458], ["C", 0.1667, 0.6667, 0.445], ["C", 0.3333, 0.0, 0.445], ["C", 0.1667, 0.1667, 0.445], ["C", 0.3333, 0.5, 0.445], ["C", 0.5, 0.8333, 0.445], ["C", 0.5, 0.3333, 0.445], ["C", 0.6667, 0.6667, 0.445], ["C", 0.8333, 0.0, 0.445], ["C", 0.6667, 0.1667, 0.445], ["C", 0.8333, 0.5, 0.445], ["C", 0.0, 0.8333, 0.445], ["C", 0.0, 0.3333, 0.445], ["Si", 0.1667, 0.6667, 0.4064], ["Si", 0.3333, 0.0, 0.4064], ["Si", 0.1667, 0.1667, 0.4064], ["Si", 0.3333, 0.5, 0.4064], ["Si", 0.5, 0.8333, 0.4064], ["Si", 0.5, 0.3333, 0.4064], ["Si", 0.6667, 0.6667, 0.4064], ["Si", 0.8333, 0.0, 0.4064], ["Si", 0.6667, 0.1667, 0.4064], ["Si", 0.8333, 0.5, 0.4064], ["Si", 0.0, 0.8333, 0.4064], ["Si", 0.0, 0.3333, 0.4064], ["C", 1.0, 0.5, 0.3936], ["C", 0.1667, 0.8333, 0.3936], ["C", 0.0, 0.0, 0.3936], ["C", 0.1667, 0.3333, 0.3936], ["C", 0.3333, 0.6667, 0.3936], ["C", 0.3333, 0.1667, 0.3936], ["C", 0.5, 0.5, 0.3936], ["C", 0.6667, 0.8333, 0.3936], ["C", 0.5, 1.0, 0.3936], ["C", 0.6667, 0.3333, 0.3936], ["C", 0.8333, 0.6667, 0.3936], ["C", 0.8333, 0.1667, 0.3936], ["Si", 1.0, 0.5, 0.3549], ["Si", 0.1667, 0.8333, 0.3549], ["Si", 0.0, 0.0, 0.3549], ["Si", 0.1667, 0.3333, 0.3549], ["Si", 0.3333, 0.6667, 0.3549], ["Si", 0.3333, 0.1667, 0.3549], ["Si", 0.5, 0.5, 0.3549], ["Si", 0.6667, 0.8333, 0.3549], ["Si", 0.5, 1.0, 0.3549], ["Si", 0.6667, 0.3333, 0.3549], ["Si", 0.8333, 0.6667, 0.3549], ["Si", 0.8333, 0.1667, 0.3549], ["C", 0.1667, 0.6667, 0.3419], ["C", 0.3333, 0.0, 0.3419], ["C", 0.1667, 0.1667, 0.3419], ["C", 0.3333, 0.5, 0.3419], ["C", 0.5, 0.8333, 0.3419], ["C", 0.5, 0.3333, 0.3419], ["C", 0.6667, 0.6667, 0.3419], ["C", 0.8333, 0.0, 0.3419], ["C", 0.6667, 0.1667, 0.3419], ["C", 0.8333, 0.5, 0.3419], ["C", 0.0, 0.8333, 0.3419], ["C", 0.0, 0.3333, 0.3419], ["H", 0.1667, 0.6667, 0.32], ["H", 0.3333, 0.0, 0.32], ["H", 0.1667, 0.1667, 0.32], ["H", 0.3333, 0.5, 0.32], ["H", 0.5, 0.8333, 0.32], ["H", 0.5, 0.3333, 0.32], ["H", 0.6667, 0.6667, 0.32], ["H", 0.8333, 0.0, 0.32], ["H", 0.6667, 0.1667, 0.32], ["H", 0.8333, 0.5, 0.32], ["H", 0.0, 0.8333, 0.32], ["H", 0.0, 0.3333, 0.32], ["Si", 0.9947, 0.4947, 0.9984], ["Si", 0.1626, 0.8326, 1.0], ["Si", 0.9959, 0.9957, 0.0004], ["Si", 0.1652, 0.3357, 0.0001], ["Si", 0.3346, 0.6671, 1.0], ["Si", 0.3327, 0.1658, 0.0004], ["Si", 0.4944, 0.4982, 0.0007], ["Si", 0.6665, 0.8354, 0.0008], ["Si", 0.4973, 0.9973, 0.9999], ["Si", 0.6647, 0.3373, 0.0007], ["Si", 0.8333, 0.6657, 0.0007], ["Si", 0.8338, 0.167, 0.9996], ["C", 0.1644, 0.6646, 0.0112], ["C", 0.3313, 0.9985, 0.0127], ["C", 0.1643, 0.1658, 0.0119], ["C", 0.3307, 0.5004, 0.0137], ["C", 0.499, 0.8328, 0.0134], ["C", 0.4969, 0.3329, 0.0134], ["C", 0.665, 0.6658, 0.0123], ["C", 0.8329, 0.001, 0.0134], ["C", 0.6652, 0.1673, 0.0117], ["C", 0.8335, 0.5003, 0.0134], ["C", 0.9979, 0.8322, 0.0137], ["C", 0.9982, 0.3327, 0.0129], ["Si", 0.166, 0.6659, 0.0508], ["Si", 0.3329, 0.9996, 0.0515], ["Si", 0.1661, 0.1666, 0.0512], ["Si", 0.3327, 0.5002, 0.0518], ["Si", 0.4997, 0.8331, 0.0517], ["Si", 0.4994, 0.3332, 0.0518], ["Si", 0.6664, 0.6665, 0.0514], ["Si", 0.8335, 0.0005, 0.0517], ["Si", 0.6666, 0.1668, 0.0511], ["Si", 0.8339, 0.5002, 0.0516], ["Si", 0.9996, 0.8331, 0.0519], ["Si", 0.9996, 0.3334, 0.0514], ["C", 0.1667, 0.5, 0.0643], ["C", 0.3333, 0.8333, 0.0643], ["C", 0.1667, 1.0, 0.0643], ["C", 0.3333, 0.3333, 0.0643], ["C", 0.5, 0.6667, 0.0643], ["C", 0.5, 0.1667, 0.0643], ["C", 0.6667, 0.5, 0.0643], ["C", 0.8333, 0.8333, 0.0643], ["C", 0.6667, 1.0, 0.0643], ["C", 0.8333, 0.3333, 0.0643], ["C", 0.0, 0.6667, 0.0643], ["C", 0.0, 0.1667, 0.0643], ["Si", 0.1667, 0.5, 0.1031], ["Si", 0.3333, 0.8333, 0.1031], ["Si", 0.1667, 1.0, 0.1031], ["Si", 0.3333, 0.3333, 0.1031], ["Si", 0.5, 0.6667, 0.1031], ["Si", 0.5, 0.1667, 0.1031], ["Si", 0.6667, 0.5, 0.1031], ["Si", 0.8333, 0.8333, 0.1031], ["Si", 0.6667, 1.0, 0.1031], ["Si", 0.8333, 0.3333, 0.1031], ["Si", 0.0, 0.6667, 0.1031], ["Si", 0.0, 0.1667, 0.1031], ["C", 0.1667, 0.6667, 0.116], ["C", 0.3333, 0.0, 0.116], ["C", 0.1667, 0.1667, 0.116], ["C", 0.3333, 0.5, 0.116], ["C", 0.5, 0.8333, 0.116], ["C", 0.5, 0.3333, 0.116], ["C", 0.6667, 0.6667, 0.116], ["C", 0.8333, 0.0, 0.116], ["C", 0.6667, 0.1667, 0.116], ["C", 0.8333, 0.5, 0.116], ["C", 0.0, 0.8333, 0.116], ["C", 0.0, 0.3333, 0.116], ["Si", 0.1667, 0.6667, 0.1547], ["Si", 0.3333, 0.0, 0.1547], ["Si", 0.1667, 0.1667, 0.1547], ["Si", 0.3333, 0.5, 0.1547], ["Si", 0.5, 0.8333, 0.1547], ["Si", 0.5, 0.3333, 0.1547], ["Si", 0.6667, 0.6667, 0.1547], ["Si", 0.8333, 0.0, 0.1547], ["Si", 0.6667, 0.1667, 0.1547], ["Si", 0.8333, 0.5, 0.1547], ["Si", 0.0, 0.8333, 0.1547], ["Si", 0.0, 0.3333, 0.1547], ["C", 1.0, 0.5, 0.1674], ["C", 0.1667, 0.8333, 0.1674], ["C", 0.0, 0.0, 0.1674], ["C", 0.1667, 0.3333, 0.1674], ["C", 0.3333, 0.6667, 0.1674], ["C", 0.3333, 0.1667, 0.1674], ["C", 0.5, 0.5, 0.1674], ["C", 0.6667, 0.8333, 0.1674], ["C", 0.5, 1.0, 0.1674], ["C", 0.6667, 0.3333, 0.1674], ["C", 0.8333, 0.6667, 0.1674], ["C", 0.8333, 0.1667, 0.1674], ["Si", 1.0, 0.5, 0.2062], ["Si", 0.1667, 0.8333, 0.2062], ["Si", 0.0, 0.0, 0.2062], ["Si", 0.1667, 0.3333, 0.2062], ["Si", 0.3333, 0.6667, 0.2062], ["Si", 0.3333, 0.1667, 0.2062], ["Si", 0.5, 0.5, 0.2062], ["Si", 0.6667, 0.8333, 0.2062], ["Si", 0.5, 1.0, 0.2062], ["Si", 0.6667, 0.3333, 0.2062], ["Si", 0.8333, 0.6667, 0.2062], ["Si", 0.8333, 0.1667, 0.2062], ["C", 0.1667, 0.6667, 0.2191], ["C", 0.3333, 0.0, 0.2191], ["C", 0.1667, 0.1667, 0.2191], ["C", 0.3333, 0.5, 0.2191], ["C", 0.5, 0.8333, 0.2191], ["C", 0.5, 0.3333, 0.2191], ["C", 0.6667, 0.6667, 0.2191], ["C", 0.8333, 0.0, 0.2191], ["C", 0.6667, 0.1667, 0.2191], ["C", 0.8333, 0.5, 0.2191], ["C", 0.0, 0.8333, 0.2191], ["C", 0.0, 0.3333, 0.2191], ["H", 0.1667, 0.6667, 0.241], ["H", 0.3333, 0.0, 0.241], ["H", 0.1667, 0.1667, 0.241], ["H", 0.3333, 0.5, 0.241], ["H", 0.5, 0.8333, 0.241], ["H", 0.5, 0.3333, 0.241], ["H", 0.6667, 0.6667, 0.241], ["H", 0.8333, 0.0, 0.241], ["H", 0.6667, 0.1667, 0.241], ["H", 0.8333, 0.5, 0.241], ["H", 0.0, 0.8333, 0.241], ["H", 0.0, 0.3333, 0.241], ["O", 0.9902, 0.563, 0.6918], ["Ta", 0.5141, 0.6574, 0.7954], ["Nb", 0.9824, 0.3362, 0.9328], ["O", 0.6645, 0.3648, 0.968], ["O", 0.4429, 0.0813, 0.723], ["O", 0.6863, 0.8335, 0.5964], ["Ta", 0.7832, 0.9321, 0.8428], ["O", 0.6783, 0.83, 0.8744], ["O", 0.4866, 0.6656, 0.9216], ["O", 0.6625, 0.9733, 0.9214], ["O", 0.1929, 0.5362, 0.636], ["O", 0.8356, 0.6667, 0.5935], ["O", 0.4906, 0.5036, 0.5945], ["O", 0.1807, 0.522, 0.8678], ["Ta", 0.8216, 0.9887, 0.9403], ["O", 0.9778, 0.9718, 0.9668], ["O", 0.7824, 0.3641, 0.6393], ["O", 0.3251, 0.341, 0.9195], ["Ta", 0.3356, 0.4999, 0.6171], ["O", 0.0294, 0.6576, 0.6427], ["Nb", 0.863, 0.5443, 0.6215], ["O", 0.0522, 0.4625, 0.7369], ["Nb", 0.8503, 0.6619, 0.7692], ["O", 0.6992, 0.0887, 0.6473], ["O", 0.4704, 0.4919, 0.9676], ["O", 0.9799, 0.5127, 0.5943], ["O", 0.3701, 0.6258, 0.7684], ["O", 0.3441, 0.8435, 0.9171], ["Nb", 0.9227, 0.6629, 0.8451], ["O", 0.1828, 0.4616, 0.6869], ["O", 0.1677, 0.4883, 0.925], ["O", 0.8434, 0.8409, 0.9223], ["O", 0.2858, 0.3489, 0.6445], ["O", 0.1429, 0.3502, 0.8306], ["O", 0.0087, 0.1197, 0.6961], ["O", 0.8114, 0.3508, 0.9241], ["O", 0.1654, 0.0287, 0.6486], ["O", 0.6741, 0.8544, 0.9676], ["O", 0.1301, 0.7016, 0.7707], ["O", 0.6497, 0.5246, 0.9193], ["Ta", 0.4428, 0.934, 0.6974], ["Nb", 0.4726, 0.8464, 0.9378], ["O", 0.3361, 0.1648, 0.967], ["Ta", 0.3137, 0.5136, 0.8435], ["O", 0.7894, 0.9039, 0.6572], ["Nb", 0.325, 0.1648, 0.9283], ["Ta", 0.0107, 0.8295, 0.9392], ["O", 0.19, 0.3535, 0.5935], ["O", 0.6211, 0.9568, 0.6969], ["O", 0.3161, 0.7939, 0.6699], ["O", 0.7537, 0.6225, 0.6416], ["O", 0.971, 0.4711, 0.9652], ["O", 0.1537, 0.9851, 0.9188], ["Ta", 0.2158, 0.6358, 0.7497], ["Nb", 0.1517, 0.6139, 0.6649], ["O", 0.4769, 0.177, 0.9143], ["Ta", 0.3374, 0.4945, 0.9407], ["O", 0.6809, 0.3446, 0.594], ["Nb", 0.6954, 0.7553, 0.6318], ["Nb", 0.9948, 0.3549, 0.8559], ["O", 0.6578, 0.8405, 0.8128], ["Ta", 0.1675, 0.2879, 0.6763], ["O", 0.1436, 0.8354, 0.9668], ["Nb", 0.8761, 0.4219, 0.716], ["O", 0.4858, 0.9778, 0.9669], ["O", 0.3256, 0.7832, 0.7233], ["O", 0.3314, 0.1695, 0.595], ["O", 0.3286, 0.2765, 0.6956], ["O", 0.9873, 0.2307, 0.6541], ["O", 0.3445, 0.6558, 0.5939], ["O", 0.5029, 0.6528, 0.6405], ["Ta", 0.4764, 0.2272, 0.698], ["O", 0.5288, 0.0413, 0.596], ["O", 0.0104, 0.0067, 0.595], ["O", 0.4636, 0.0954, 0.6718], ["O", 0.8463, 0.1632, 0.966], ["O", 0.3513, 0.6701, 0.9661], ["O", 0.9822, 0.1574, 0.9261], ["O", 0.1723, 0.8527, 0.5957], ["O", 0.8694, 0.1362, 0.8459], ["O", 0.8345, 0.1802, 0.5944], ["O", 0.3747, 0.6772, 0.8227], ["O", 0.9086, 0.8676, 0.8412], ["O", 0.4575, 0.5296, 0.8715], ["O", 0.7588, 0.623, 0.8702], ["O", 0.9057, 0.6651, 0.8064], ["O", 0.9082, 0.4636, 0.8462], ["O", 0.091, 0.7647, 0.8584], ["O", 0.6653, 0.3702, 0.7027], ["O", 0.8321, 0.2382, 0.7018], ["Nb", 0.841, 0.0942, 0.6771], ["O", 0.8442, 0.666, 0.9669], ["O", 0.6596, 0.6447, 0.7748], ["Ta", 0.6954, 0.1849, 0.6168], ["Ta", 0.6247, 0.6436, 0.8909], ["O", 0.4546, 0.4938, 0.8159], ["O", 0.825, 0.4997, 0.7466], ["O", 0.1708, 0.3554, 0.9668], ["Nb", 0.78, 0.4911, 0.939], ["Nb", 0.1717, 0.0144, 0.6133], ["O", 0.9457, 0.825, 0.7532], ["O", 0.9592, 0.313, 0.8922], ["O", 0.9561, 0.6549, 0.9222]]}, "structure_after_r2scan": {"lattice_angstrom": [[9.228, 5.328, 0.0], [-9.228, 5.328, 0.0], [0.0, 0.0, 48.844]], "sites_fractional": [["Si", 0.9975, 0.5031, 0.5615], ["Si", 0.1674, 0.8358, 0.562], ["Si", 0.0004, 0.0022, 0.5599], ["Si", 0.1706, 0.3367, 0.5596], ["Si", 0.3345, 0.6655, 0.5614], ["Si", 0.3349, 0.1694, 0.5602], ["Si", 0.5002, 0.5021, 0.5607], ["Si", 0.6682, 0.8322, 0.562], ["Si", 0.5038, 0.0049, 0.5618], ["Si", 0.6694, 0.3356, 0.5609], ["Si", 0.8316, 0.6666, 0.5613], ["Si", 0.8357, 0.1694, 0.5601], ["C", 0.1676, 0.6692, 0.5494], ["C", 0.3351, 0.0014, 0.5489], ["C", 0.1675, 0.1676, 0.5475], ["C", 0.3355, 0.502, 0.5468], ["C", 0.5018, 0.8359, 0.5496], ["C", 0.5015, 0.335, 0.5487], ["C", 0.6671, 0.6675, 0.5481], ["C", 0.8335, 0.0009, 0.5485], ["C", 0.6687, 0.1688, 0.5477], ["C", 0.8327, 0.5022, 0.5476], ["C", 1.0, 0.834, 0.5487], ["C", 0.0019, 0.3368, 0.5486], ["Si", 0.1667, 0.6672, 0.5101], ["Si", 0.3336, 0.9998, 0.5098], ["Si", 0.1669, 0.1667, 0.5092], ["Si", 0.3339, 0.5006, 0.5091], ["Si", 0.5004, 0.8337, 0.5102], ["Si", 0.5003, 0.3337, 0.5096], ["Si", 0.6665, 0.6666, 0.5096], ["Si", 0.833, 0.9997, 0.5096], ["Si", 0.6668, 0.1669, 0.5094], ["Si", 0.8329, 0.5003, 0.5095], ["Si", 0.9999, 0.8329, 0.5098], ["Si", 0.0002, 0.3343, 0.5096], ["C", 0.1667, 0.5, 0.4967], ["C", 0.3333, 0.8333, 0.4967], ["C", 0.1667, 1.0, 0.4967], ["C", 0.3333, 0.3333, 0.4967], ["C", 0.5, 0.6667, 0.4967], ["C", 0.5, 0.1667, 0.4967], ["C", 0.6667, 0.5, 0.4967], ["C", 0.8333, 0.8333, 0.4967], ["C", 0.6667, 1.0, 0.4967], ["C", 0.8333, 0.3333, 0.4967], ["C", 0.0, 0.6667, 0.4967], ["C", 0.0, 0.1667, 0.4967], ["Si", 0.1667, 0.5, 0.458], ["Si", 0.3333, 0.8333, 0.458], ["Si", 0.1667, 1.0, 0.458], ["Si", 0.3333, 0.3333, 0.458], ["Si", 0.5, 0.6667, 0.458], ["Si", 0.5, 0.1667, 0.458], ["Si", 0.6667, 0.5, 0.458], ["Si", 0.8333, 0.8333, 0.458], ["Si", 0.6667, 1.0, 0.458], ["Si", 0.8333, 0.3333, 0.458], ["Si", 0.0, 0.6667, 0.458], ["Si", 0.0, 0.1667, 0.458], ["C", 0.1667, 0.6667, 0.445], ["C", 0.3333, 0.0, 0.445], ["C", 0.1667, 0.1667, 0.445], ["C", 0.3333, 0.5, 0.445], ["C", 0.5, 0.8333, 0.445], ["C", 0.5, 0.3333, 0.445], ["C", 0.6667, 0.6667, 0.445], ["C", 0.8333, 0.0, 0.445], ["C", 0.6667, 0.1667, 0.445], ["C", 0.8333, 0.5, 0.445], ["C", 0.0, 0.8333, 0.445], ["C", 0.0, 0.3333, 0.445], ["Si", 0.1667, 0.6667, 0.4064], ["Si", 0.3333, 0.0, 0.4064], ["Si", 0.1667, 0.1667, 0.4064], ["Si", 0.3333, 0.5, 0.4064], ["Si", 0.5, 0.8333, 0.4064], ["Si", 0.5, 0.3333, 0.4064], ["Si", 0.6667, 0.6667, 0.4064], ["Si", 0.8333, 0.0, 0.4064], ["Si", 0.6667, 0.1667, 0.4064], ["Si", 0.8333, 0.5, 0.4064], ["Si", 0.0, 0.8333, 0.4064], ["Si", 0.0, 0.3333, 0.4064], ["C", 1.0, 0.5, 0.3936], ["C", 0.1667, 0.8333, 0.3936], ["C", 0.0, 0.0, 0.3936], ["C", 0.1667, 0.3333, 0.3936], ["C", 0.3333, 0.6667, 0.3936], ["C", 0.3333, 0.1667, 0.3936], ["C", 0.5, 0.5, 0.3936], ["C", 0.6667, 0.8333, 0.3936], ["C", 0.5, 1.0, 0.3936], ["C", 0.6667, 0.3333, 0.3936], ["C", 0.8333, 0.6667, 0.3936], ["C", 0.8333, 0.1667, 0.3936], ["Si", 1.0, 0.5, 0.3549], ["Si", 0.1667, 0.8333, 0.3549], ["Si", 0.0, 0.0, 0.3549], ["Si", 0.1667, 0.3333, 0.3549], ["Si", 0.3333, 0.6667, 0.3549], ["Si", 0.3333, 0.1667, 0.3549], ["Si", 0.5, 0.5, 0.3549], ["Si", 0.6667, 0.8333, 0.3549], ["Si", 0.5, 1.0, 0.3549], ["Si", 0.6667, 0.3333, 0.3549], ["Si", 0.8333, 0.6667, 0.3549], ["Si", 0.8333, 0.1667, 0.3549], ["C", 0.1667, 0.6667, 0.3419], ["C", 0.3333, 0.0, 0.3419], ["C", 0.1667, 0.1667, 0.3419], ["C", 0.3333, 0.5, 0.3419], ["C", 0.5, 0.8333, 0.3419], ["C", 0.5, 0.3333, 0.3419], ["C", 0.6667, 0.6667, 0.3419], ["C", 0.8333, 0.0, 0.3419], ["C", 0.6667, 0.1667, 0.3419], ["C", 0.8333, 0.5, 0.3419], ["C", 0.0, 0.8333, 0.3419], ["C", 0.0, 0.3333, 0.3419], ["H", 0.1667, 0.6667, 0.32], ["H", 0.3333, 0.0, 0.32], ["H", 0.1667, 0.1667, 0.32], ["H", 0.3333, 0.5, 0.32], ["H", 0.5, 0.8333, 0.32], ["H", 0.5, 0.3333, 0.32], ["H", 0.6667, 0.6667, 0.32], ["H", 0.8333, 0.0, 0.32], ["H", 0.6667, 0.1667, 0.32], ["H", 0.8333, 0.5, 0.32], ["H", 0.0, 0.8333, 0.32], ["H", 0.0, 0.3333, 0.32], ["Si", 0.9953, 0.4932, 0.9987], ["Si", 0.1638, 0.8316, 0.0003], ["Si", 0.9959, 0.9932, 0.0005], ["Si", 0.1651, 0.3339, 0.9997], ["Si", 0.3353, 0.6657, 0.9998], ["Si", 0.3329, 0.1643, 0.0002], ["Si", 0.4951, 0.4964, 0.0007], ["Si", 0.6666, 0.834, 0.0009], ["Si", 0.4972, 0.9956, 0.9998], ["Si", 0.6649, 0.3344, 0.0007], ["Si", 0.8338, 0.6636, 0.0007], ["Si", 0.8345, 0.1648, 0.9996], ["C", 0.1652, 0.6634, 0.0111], ["C", 0.3319, 0.9976, 0.0127], ["C", 0.1643, 0.1644, 0.0116], ["C", 0.3309, 0.4987, 0.0134], ["C", 0.4991, 0.8315, 0.0133], ["C", 0.4975, 0.3312, 0.0132], ["C", 0.6656, 0.6645, 0.0121], ["C", 0.8333, 0.9991, 0.0134], ["C", 0.6657, 0.1651, 0.0115], ["C", 0.8333, 0.4981, 0.0134], ["C", 0.9984, 0.8304, 0.0137], ["C", 0.9986, 0.3311, 0.0128], ["Si", 0.1662, 0.6656, 0.0509], ["Si", 0.333, 0.9995, 0.0514], ["Si", 0.166, 0.1663, 0.0511], ["Si", 0.3326, 0.4998, 0.0517], ["Si", 0.4996, 0.8328, 0.0517], ["Si", 0.4994, 0.3329, 0.0517], ["Si", 0.6664, 0.6662, 0.0513], ["Si", 0.8336, 0.0002, 0.0517], ["Si", 0.6666, 0.1663, 0.051], ["Si", 0.8338, 0.4997, 0.0516], ["Si", 0.9996, 0.8328, 0.0519], ["Si", 0.9997, 0.333, 0.0513], ["C", 0.1667, 0.5, 0.0643], ["C", 0.3333, 0.8333, 0.0643], ["C", 0.1667, 1.0, 0.0643], ["C", 0.3333, 0.3333, 0.0643], ["C", 0.5, 0.6667, 0.0643], ["C", 0.5, 0.1667, 0.0643], ["C", 0.6667, 0.5, 0.0643], ["C", 0.8333, 0.8333, 0.0643], ["C", 0.6667, 1.0, 0.0643], ["C", 0.8333, 0.3333, 0.0643], ["C", 0.0, 0.6667, 0.0643], ["C", 0.0, 0.1667, 0.0643], ["Si", 0.1667, 0.5, 0.1031], ["Si", 0.3333, 0.8333, 0.1031], ["Si", 0.1667, 1.0, 0.1031], ["Si", 0.3333, 0.3333, 0.1031], ["Si", 0.5, 0.6667, 0.1031], ["Si", 0.5, 0.1667, 0.1031], ["Si", 0.6667, 0.5, 0.1031], ["Si", 0.8333, 0.8333, 0.1031], ["Si", 0.6667, 1.0, 0.1031], ["Si", 0.8333, 0.3333, 0.1031], ["Si", 0.0, 0.6667, 0.1031], ["Si", 0.0, 0.1667, 0.1031], ["C", 0.1667, 0.6667, 0.116], ["C", 0.3333, 0.0, 0.116], ["C", 0.1667, 0.1667, 0.116], ["C", 0.3333, 0.5, 0.116], ["C", 0.5, 0.8333, 0.116], ["C", 0.5, 0.3333, 0.116], ["C", 0.6667, 0.6667, 0.116], ["C", 0.8333, 0.0, 0.116], ["C", 0.6667, 0.1667, 0.116], ["C", 0.8333, 0.5, 0.116], ["C", 0.0, 0.8333, 0.116], ["C", 0.0, 0.3333, 0.116], ["Si", 0.1667, 0.6667, 0.1547], ["Si", 0.3333, 0.0, 0.1547], ["Si", 0.1667, 0.1667, 0.1547], ["Si", 0.3333, 0.5, 0.1547], ["Si", 0.5, 0.8333, 0.1547], ["Si", 0.5, 0.3333, 0.1547], ["Si", 0.6667, 0.6667, 0.1547], ["Si", 0.8333, 0.0, 0.1547], ["Si", 0.6667, 0.1667, 0.1547], ["Si", 0.8333, 0.5, 0.1547], ["Si", 0.0, 0.8333, 0.1547], ["Si", 0.0, 0.3333, 0.1547], ["C", 1.0, 0.5, 0.1674], ["C", 0.1667, 0.8333, 0.1674], ["C", 0.0, 0.0, 0.1674], ["C", 0.1667, 0.3333, 0.1674], ["C", 0.3333, 0.6667, 0.1674], ["C", 0.3333, 0.1667, 0.1674], ["C", 0.5, 0.5, 0.1674], ["C", 0.6667, 0.8333, 0.1674], ["C", 0.5, 1.0, 0.1674], ["C", 0.6667, 0.3333, 0.1674], ["C", 0.8333, 0.6667, 0.1674], ["C", 0.8333, 0.1667, 0.1674], ["Si", 1.0, 0.5, 0.2062], ["Si", 0.1667, 0.8333, 0.2062], ["Si", 0.0, 0.0, 0.2062], ["Si", 0.1667, 0.3333, 0.2062], ["Si", 0.3333, 0.6667, 0.2062], ["Si", 0.3333, 0.1667, 0.2062], ["Si", 0.5, 0.5, 0.2062], ["Si", 0.6667, 0.8333, 0.2062], ["Si", 0.5, 1.0, 0.2062], ["Si", 0.6667, 0.3333, 0.2062], ["Si", 0.8333, 0.6667, 0.2062], ["Si", 0.8333, 0.1667, 0.2062], ["C", 0.1667, 0.6667, 0.2191], ["C", 0.3333, 0.0, 0.2191], ["C", 0.1667, 0.1667, 0.2191], ["C", 0.3333, 0.5, 0.2191], ["C", 0.5, 0.8333, 0.2191], ["C", 0.5, 0.3333, 0.2191], ["C", 0.6667, 0.6667, 0.2191], ["C", 0.8333, 0.0, 0.2191], ["C", 0.6667, 0.1667, 0.2191], ["C", 0.8333, 0.5, 0.2191], ["C", 0.0, 0.8333, 0.2191], ["C", 0.0, 0.3333, 0.2191], ["H", 0.1667, 0.6667, 0.241], ["H", 0.3333, 0.0, 0.241], ["H", 0.1667, 0.1667, 0.241], ["H", 0.3333, 0.5, 0.241], ["H", 0.5, 0.8333, 0.241], ["H", 0.5, 0.3333, 0.241], ["H", 0.6667, 0.6667, 0.241], ["H", 0.8333, 0.0, 0.241], ["H", 0.6667, 0.1667, 0.241], ["H", 0.8333, 0.5, 0.241], ["H", 0.0, 0.8333, 0.241], ["H", 0.0, 0.3333, 0.241], ["O", 0.9658, 0.5042, 0.693], ["Ta", 0.5271, 0.6371, 0.7956], ["Nb", 0.9954, 0.3332, 0.9339], ["O", 0.668, 0.3575, 0.9676], ["O", 0.4229, 0.0216, 0.7233], ["O", 0.6796, 0.8251, 0.5953], ["Ta", 0.8052, 0.9257, 0.8406], ["O", 0.7058, 0.8328, 0.873], ["O", 0.495, 0.6655, 0.9217], ["O", 0.6668, 0.972, 0.9211], ["O", 0.1716, 0.5035, 0.6346], ["O", 0.8236, 0.6606, 0.5952], ["O", 0.4945, 0.5053, 0.5943], ["O", 0.2014, 0.5218, 0.8679], ["Ta", 0.823, 0.9841, 0.9404], ["O", 0.9752, 0.9646, 0.9668], ["O", 0.7757, 0.3328, 0.6399], ["O", 0.3295, 0.3395, 0.9195], ["Ta", 0.3292, 0.4894, 0.6169], ["O", 0.0053, 0.6154, 0.6453], ["Nb", 0.8454, 0.5136, 0.6221], ["O", 0.0464, 0.4092, 0.7371], ["Nb", 0.8439, 0.6135, 0.7683], ["O", 0.6918, 0.052, 0.6456], ["O", 0.4733, 0.4887, 0.9675], ["O", 0.9761, 0.5079, 0.5943], ["O", 0.3707, 0.5814, 0.7698], ["O", 0.3477, 0.839, 0.9167], ["Nb", 0.9401, 0.6525, 0.8438], ["O", 0.1586, 0.4033, 0.6838], ["O", 0.1746, 0.4893, 0.9248], ["O", 0.8381, 0.8295, 0.9223], ["O", 0.288, 0.3372, 0.643], ["O", 0.1735, 0.3403, 0.8337], ["O", 0.9932, 0.0665, 0.6939], ["O", 0.826, 0.346, 0.9236], ["O", 0.1559, 0.0485, 0.6492], ["O", 0.6744, 0.8533, 0.9676], ["O", 0.1277, 0.6485, 0.7712], ["O", 0.6644, 0.5204, 0.92], ["Ta", 0.427, 0.8789, 0.6975], ["Nb", 0.4761, 0.8454, 0.938], ["O", 0.3365, 0.1629, 0.9667], ["Ta", 0.34, 0.5108, 0.846], ["O", 0.7838, 0.8607, 0.6528], ["Nb", 0.3244, 0.1603, 0.9281], ["Ta", 0.0136, 0.8245, 0.9398], ["O", 0.1902, 0.3431, 0.5926], ["O", 0.6059, 0.9042, 0.6942], ["O", 0.2899, 0.7428, 0.6709], ["O", 0.7205, 0.5693, 0.6404], ["O", 0.9734, 0.4695, 0.9653], ["O", 0.1523, 0.9795, 0.9187], ["Ta", 0.2125, 0.5807, 0.7506], ["Nb", 0.128, 0.5617, 0.666], ["O", 0.4761, 0.1717, 0.9143], ["Ta", 0.3477, 0.4971, 0.9403], ["O", 0.6799, 0.3338, 0.5945], ["Nb", 0.6834, 0.7168, 0.6273], ["Nb", 0.0168, 0.347, 0.8563], ["O", 0.6761, 0.8254, 0.8111], ["Ta", 0.1577, 0.2323, 0.6725], ["O", 0.1479, 0.8349, 0.9669], ["Nb", 0.8649, 0.3633, 0.7179], ["O", 0.4858, 0.976, 0.9666], ["O", 0.3184, 0.7241, 0.7235], ["O", 0.3246, 0.1642, 0.5945], ["O", 0.3149, 0.2264, 0.6943], ["O", 0.9745, 0.1784, 0.6518], ["O", 0.3358, 0.6467, 0.5942], ["O", 0.4956, 0.6394, 0.6393], ["Ta", 0.4596, 0.1726, 0.6991], ["O", 0.5213, 0.0293, 0.5955], ["O", 0.0113, 0.0087, 0.5942], ["O", 0.4472, 0.0436, 0.6723], ["O", 0.85, 0.1596, 0.9659], ["O", 0.3542, 0.6679, 0.9658], ["O", 0.9881, 0.1507, 0.9266], ["O", 0.1663, 0.8554, 0.5962], ["O", 0.8932, 0.1299, 0.844], ["O", 0.8325, 0.1696, 0.594], ["O", 0.3956, 0.6663, 0.8231], ["O", 0.9274, 0.857, 0.8392], ["O", 0.4888, 0.5368, 0.8733], ["O", 0.789, 0.6273, 0.8717], ["O", 0.9065, 0.638, 0.8053], ["O", 0.9308, 0.4564, 0.8461], ["O", 0.1153, 0.7573, 0.8531], ["O", 0.6492, 0.3092, 0.7048], ["O", 0.8214, 0.1849, 0.7015], ["Nb", 0.8293, 0.0433, 0.6754], ["O", 0.8483, 0.6613, 0.9669], ["O", 0.6628, 0.6142, 0.7733], ["Ta", 0.6894, 0.1593, 0.6172], ["Ta", 0.659, 0.6539, 0.8923], ["O", 0.4772, 0.4829, 0.8179], ["O", 0.8128, 0.4403, 0.7488], ["O", 0.1691, 0.3533, 0.9661], ["Nb", 0.792, 0.4836, 0.9398], ["Nb", 0.1668, 0.0176, 0.6134], ["O", 0.9453, 0.7621, 0.7485], ["O", 0.9784, 0.3065, 0.8921], ["O", 0.9659, 0.6525, 0.9226]]}, "definitions": "The barrier for holes is the channel's valence edge less the insulator's, and that for electrons is the insulator's conduction edge less the channel's. By our own rule, the glass's valence edge passes over one filled level for every 20 anions, which in oxides usually puts it 0.2 to 0.7 eV under the highest, and with nitrogen can put it further. Its conduction edge passes over up to as many empty levels that are spread over fewer than ten atoms.", "run_times": ["r²SCAN and HSE06 on the channel's crystal (8 atoms): 8 s on 16 vCPUs (Intel Xeon).", "melt, quench and vibrations of the glass with PET-MAD, 6 runs (98 atoms): 1,525 to 1,622 s each on 4 vCPUs (AMD EPYC).", "r²SCAN relaxation of the glass in the DFT code, 6 runs (98 atoms): 204 to 607 s each on 16 vCPUs (AMD EPYC, Intel Xeon).", "levels of the glass in the DFT code, once with HSE06 and twice with dielectric-dependent PBE0, 6 runs (98 atoms): 235 to 574 s each on 16 vCPUs (AMD EPYC, Intel Xeon).", "melt and quench of the insulator on the channel with PET-MAD, 10 runs (271 atoms): 747 to 1,619 s each on 16 vCPUs (AMD EPYC, Intel Xeon).", "r²SCAN relaxation of the stack in the DFT code, 10 runs (367 atoms): 195 to 731 s each on 16 vCPUs (AMD EPYC, Intel Xeon)."]}